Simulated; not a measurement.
{"material": "amorphous Si₇Ge₅Te₆₁Se₂₇", "nominal_atomic_percent": {"Ge": 5.0, "Se": 27.0, "Si": 7.0, "Te": 61.0}, "how_its_cells_were_made": "A learned potential (a NEP) cooled 6 melts of about 100 atoms (starting temperature 1200 K) at 0.7 K/ps, under 0.3 GPa, and another, PET-MAD, annealed them. VASP, in r²SCAN+rVV10 without spin, then relaxed each glass's atoms and volume at 0 K. The melts were cooled under a load, which was chosen to bring six trial glasses near their measured densities. So fast a quench leaves more disorder than a real glass has, and the composition may really crystallise or unmix.", "cell": "Number 3 of 6. One cell's values scatter about the glass's.", "atoms_in_the_cell": {"Ge": 5, "Se": 27, "Si": 7, "Te": 61}, "structure": {"method": "A learned potential's quench, last relaxed in r²SCAN+rVV10 by our DFT code.", "cubic_cell_side_angstrom": 15.121, "positions_angstrom": {"Ge": [[1.47, 8.05, 11.82], [5.98, 10.88, 7.36], [6.83, 11.57, 4.46], [3.79, 8.07, 1.93], [12.07, 14.2, 13.61]], "Se": [[8.79, 7.46, 4.25], [4.73, 10.87, 5.35], [9.08, 10.83, 14.2], [8.14, 11.36, 6.47], [13.7, 13.42, 12.07], [0.22, 9.97, 11.17], [10.28, 13.75, 12.05], [3.22, 10.37, 2.24], [11.93, 10.33, 4.59], [14.1, 13.09, 4.79], [14.65, 10.58, 1.9], [1.83, 8.26, 14.16], [13.0, 0.87, 9.77], [8.3, 7.73, 11.47], [8.4, 11.1, 10.41], [0.23, 6.11, 11.23], [3.08, 6.65, 7.61], [6.78, 13.83, 3.61], [10.5, 8.41, 8.39], [1.61, 7.23, 2.44], [10.24, 13.49, 4.4], [0.59, 9.69, 5.1], [11.5, 9.97, 11.58], [7.58, 10.43, 2.49], [6.11, 8.76, 8.45], [5.3, 7.33, 3.6], [3.78, 7.85, 11.03]], "Si": [[14.07, 10.91, 4.1], [1.26, 9.45, 2.92], [9.7, 9.18, 10.39], [9.88, 11.5, 12.12], [11.94, 12.48, 5.44], [3.85, 8.44, 8.79], [7.21, 8.18, 2.73]], "Te": [[14.76, 9.01, 8.83], [3.21, 4.38, 1.06], [8.9, 5.01, 3.64], [6.93, 3.44, 5.24], [7.17, 1.71, 12.87], [6.98, 4.45, 0.98], [5.55, 11.21, 14.5], [4.95, 0.99, 11.17], [1.83, 2.74, 8.37], [8.4, 1.36, 9.01], [1.44, 11.29, 13.95], [6.5, 1.82, 2.27], [0.48, 3.77, 1.32], [12.86, 1.34, 2.22], [12.25, 1.69, 13.8], [7.0, 14.28, 10.06], [11.43, 10.61, 0.07], [8.81, 13.71, 0.48], [3.27, 14.94, 5.15], [9.88, 2.21, 5.29], [9.86, 2.77, 14.85], [13.08, 3.04, 8.38], [0.46, 4.89, 13.62], [0.88, 4.53, 4.8], [6.18, 13.96, 14.36], [6.07, 14.84, 5.84], [9.27, 14.94, 6.5], [12.79, 1.81, 5.02], [3.12, 13.8, 2.26], [4.69, 12.5, 8.99], [3.63, 0.16, 0.01], [4.18, 4.25, 5.2], [10.23, 6.26, 12.33], [13.98, 14.12, 8.35], [12.63, 7.35, 9.45], [12.29, 6.15, 5.49], [9.33, 1.0, 1.86], [3.2, 3.18, 12.36], [7.15, 5.23, 7.41], [0.09, 14.75, 2.1], [6.23, 4.25, 13.31], [0.52, 1.88, 5.29], [4.58, 7.78, 14.58], [9.74, 3.91, 11.05], [3.43, 4.93, 9.68], [0.92, 13.92, 12.95], [13.13, 6.24, 14.22], [7.55, 7.41, 0.36], [14.74, 5.97, 6.82], [10.46, 3.97, 8.35], [3.65, 2.5, 3.09], [1.02, 2.04, 10.98], [0.71, 1.23, 15.08], [11.9, 13.22, 0.96], [11.94, 12.34, 7.97], [12.14, 5.27, 1.43], [13.08, 7.29, 3.15], [3.19, 0.28, 8.1], [3.74, 11.4, 12.48], [6.03, 3.28, 9.12], [2.64, 10.52, 8.17]]}}, "density": {"method": "The volume that VASP's r²SCAN+rVV10 gave after the learned potential's quench.", "known_error": "It was about 4% under the measured density in 32 chalcogenide glasses and films.", "g_per_cm3": 5.03}, "thermal_conductivity": {"method": "Calculated by the harmonic theory of Allen and Feldman, in r²SCAN+rVV10 without spin, by our plane-wave PAW DFT code. That relaxed the cell's atoms again at its volume, to 0.003 eV/Å, and found its force constants by perturbation theory, at 300 eV and Γ. They were interpolated to 4×4×4 wavevectors. The long-ranged forces of the Born charges are left out in this cell, and the levels there are smeared by 0.05 eV. A mode's diffusivity sums its couplings to the others by the heat flux, and we gave that sum's delta function a Gaussian's standard deviation of 0.3 meV, which is four spacings of the lower half of the modes. The modes have Bose–Einstein statistics, and the structure is frozen at every temperature. Anharmonicity, the long free paths of sound waves, any electrons' heat and a film's interfaces are left out.", "known_error": "It usually reads low, and it failed its check on changes. For about 35 chalcogenide glasses and films at room temperature, it gave a median of about 0.75 of the measured value, and 0.6 to 1.15 for eight in ten. Most bulk selenides read about 0.7, as did Ge₂Sb₂Te₅, the best-measured film, while one laboratory's films and two Te-rich glasses mostly read high. It followed the changes among bulk Ge–Ga–Se glasses, but among like tellurides it did worse than assuming none. Other temperatures are unchecked, and many such glasses soften or crystallise below 600 K.", "at_300_k_w_per_m_k": 0.128, "along_x_y_and_z_at_300_k_w_per_m_k": [0.131, 0.132, 0.122], "by_temperature_w_per_m_k": {"100 K": 0.121, "150 K": 0.126, "200 K": 0.127, "250 K": 0.128, "300 K": 0.128, "400 K": 0.129, "500 K": 0.129, "600 K": 0.129}, "notes_on_the_results": {"cautions": ["Its response to a field was very uneven, or off by over 10% by the program's estimate, so it was run again without the field."]}}, "run_times": ["r²SCAN+rVV10 relaxation, perturbation theory with a field and Allen–Feldman sums in our DFT code (100 atoms): 2,876 s on 16 vCPUs (AMD EPYC).", "r²SCAN+rVV10 relaxation, perturbation theory and Allen–Feldman sums in our DFT code (100 atoms): 3,118 s on 16 vCPUs (AMD EPYC)."]}